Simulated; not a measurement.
{"material": "amorphous Al₀.₈Ta₀.₂O₁.₂₄N₀.₃₁ on 4H-SiC", "family": "amorphous insulators on GaN and silicon carbide", "design": {"channel": "4H-SiC", "host": "Al", "guest": "Ta", "share": 0.2, "nitrogen": 0.2}, "what": "band alignment of amorphous Al₀.₈Ta₀.₂O₁.₂₄N₀.₃₁ on 4H-SiC(0001)", "method": "The line-up is the mean of 10 stacks in r²SCAN, and the insulator's edges are the median of 6 vibrating cells in dielectric-dependent PBE0. All were quenched with the learned potential PET-MAD. The channel's edges are HSE06's, with spin–orbit coupling. The code is our DFT code, but for the channel's lattice and spin–orbit shift and the permittivity, which are VASP's. The interfaces are abrupt, with no interlayer. A stack has a gap if r²SCAN gives it over 0.3 eV at its one k-point. The others are averaged in, and the barriers are unsound if they are the majority. The optical permittivity is from r²SCAN in VASP.", "check_against_measurements": {"summary": "Barriers for holes were compared with 18 photoemission values from three groups, mostly of simple oxides on GaN. A change of insulator within one group's values was 0.63 eV off, against 1.03 eV for predicting no change, but among the metal oxides alone it was hardly better than predicting no change. Barriers for electrons failed the same check (1.6 eV off, no better than no change), and oxynitrides, the interface's own dipole and the other properties are unchecked.", "properties": {"barrier for holes": {"bar": "missed, with an error in a change of 0.63 eV, where 0.5 was allowed and predicting no change gives 1.03", "least_change_taken_as_resolved": "0.65 eV"}}, "failed": {"barrier for electrons": "an error in a change of 1.63 eV, against a bar of 0.50 and 1.60 for predicting no change"}}, "known_limit": "Against 12 measured cases on GaN and SiC, ten of this method's conduction edges were within about 0.8 eV, as often high as low. MgO's was about 3 eV too low, and that of an oxide of Al and Ti 1.5 eV too high. So a change in the barrier for electrons between insulators was no better than predicting none.", "caveats": ["By our own rule, a cell is partly crystallised if its cations' strongest Bragg peak is over half a perfect crystal's. Glassy ones have 0.15 to 0.4 of it, and some lie between.", "The hybrid's gaps of these glasses can miss those of real films by about 2 eV either way. Silica's is 9.9 eV against a measured 8.9 (Afanas'ev and Stesmans, 2000), and MgO's barriers on GaN are 2.3 eV for holes and 0.1 for electrons, against a measured 1.2 and 2.8 (Supardan and colleagues, 2019)."], "against_photoemission": "This very pair wasn't compared. In the check's Al₂O₃ on 4H-SiC, the insulator's conduction edge over the channel's valence edge is 0.82 eV below one group's measured value, and the barrier for holes is 0.71 eV above one group's measured value. Nitrogen moves the valence edge, and this design may miss by another amount.", "percent_of_stacks_with_a_gap": 100.0, "channel_gap_ev": 3.137, "values": {"electron_barrier_ev": 0.691, "hole_barrier_ev": 1.977, "insulator_gap_ev": 5.806}, "standard_errors_of_sampling": {"electron_barrier_ev": 0.131, "hole_barrier_ev": 0.083, "insulator_gap_ev": 0.147}, "partly_crystallised_but_counted_with_the_rest": {"stacks": "1 of 10", "cells_of_the_glass": "0 of 6"}, "definitions": "The barrier for holes is the channel's valence edge less the insulator's, and that for electrons is the insulator's conduction edge less the channel's. By our own rule, the glass's valence edge passes over one filled level for every 20 anions, which in oxides usually puts it 0.2 to 0.7 eV under the highest, and with nitrogen can put it further. Its conduction edge passes over up to as many empty levels that are spread over fewer than ten atoms.", "run_times": ["r²SCAN and HSE06 on the channel's crystal in our DFT code (8 atoms): 8 s on 16 vCPUs (Intel Xeon).", "melt, quench and vibrations of the glass with PET-MAD, 6 runs (117 atoms): 1,070 to 2,501 s each on 4 vCPUs (AMD EPYC, Intel Xeon).", "r²SCAN relaxation of the glass in our DFT code, 6 runs (117 atoms): 149 to 456 s each on 16 vCPUs (Intel Xeon).", "levels of the glass in our DFT code, once with HSE06 and twice with dielectric-dependent PBE0, 6 runs (117 atoms): 219 to 464 s each on 16 vCPUs (Intel Xeon).", "melt and quench of the insulator on the channel with PET-MAD, 10 runs (291 atoms): 753 to 1,647 s each on 16 vCPUs (AMD EPYC, Intel Xeon).", "r²SCAN relaxation of the stack in our DFT code, 10 runs (387 atoms): 202 to 472 s each on 16 vCPUs (Intel Xeon)."]}